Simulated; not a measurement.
{"formula": "Ni2PdPt5", "space_group": "P1", "property": "magnetic ground state among collinear orders", "method": {"name": "r²SCAN", "program": "dft", "known_error": "On metals of V to Ni other than oxides and halides in our tests, it told rightly whether a magnet has a net moment or is an antiferromagnet in 82 of 96, made strong magnets' net moments 14% too large on average, and gave moments to 13 of 22 that have no magnetic order. Its competing phases and elements may have used any of our builds. Put on one zero, their energies agreed within 0.13 meV per atom in nine of ten, but about one magnetic run in fifty ended in another state."}, "notes": ["The moments are spins alone, and a site's is that within a sphere whose radius is about 0.4 of its atom's shortest bond.", "A label such as Ni1 counts that element's sites, in the structure's order.", "The values with spin–orbit coupling rest on a further run, with no atom moved and the spins started along c. All the others leave it out.", "Moments that are too large can reverse the polarisation's sign, as they do in iron.", "In our tests r²SCAN made most magnetic metals' net moments too large, a few by over half. A weak moment can be several times too large, and even a large one may not be real."], "caution": "Some of these results are doubtful; see the notes after them.", "values": {"magnetic_order": "ferromagnetic", "kind_of_order_is_decided_in_this_method": true, "net_moment_μB_per_formula_unit": 3.97, "magnetisation_T": 0.4, "site_moments_μB": {"Ni1": 1.14, "Ni2": 1.13, "Pd": 0.24, "Pt1": 0.34, "Pt2": 0.36, "Pt3": 0.36, "Pt4": 0.29, "Pt5": 0.3}, "spin_polarisation_at_fermi_level_percent": -37, "with_spin_orbit": {"sizes_of_spin_moments_μB": {"Ni": 1.1, "Pd": 0.19, "Pt": 0.27}, "net_spin_moment_μB_per_formula_unit": 3.58}, "without_it_on_the_same_k_points": {"sizes_of_spin_moments_μB": {"Ni": 1.14, "Pd": 0.24, "Pt": 0.32}, "net_spin_moment_μB_per_formula_unit": 3.92}, "list_of_orders": [{"order": "parallel spins", "energy_meV_per_magnetic_atom": 0}, {"order": "spins opposed in none of the Ni1–Ni2 pairs at 2.70 Å, none at 2.75 Å, none of the Ni1–Ni1 pairs at 4.69 Å and all at 5.26 Å", "energy_meV_per_magnetic_atom": 35}, {"order": "spins opposed in none of the Ni1–Ni2 pairs at 2.70 Å, all at 2.75 Å, none of the Ni1–Ni1 pairs at 4.69 Å and none at 5.26 Å", "energy_meV_per_magnetic_atom": 47}, {"order": "spins opposed in all of the Ni1–Ni2 pairs at 2.70 Å, none at 2.75 Å, none of the Ni1–Ni1 pairs at 4.69 Å and none at 5.26 Å", "energy_meV_per_magnetic_atom": 54}]}, "structure": {"cell": {"a": 4.687, "b": 5.264, "c": 5.445, "alpha": 104.92, "beta": 90.01, "gamma": 116.21}, "sites": [["Ni", "1a", 0, 0, 0], ["Ni", "1a", 0.0035, 0.0019, 0.4957], ["Pd", "1a", 0.0791, 0.4911, 0.8705], ["Pt", "1a", 0.0798, 0.4946, 0.3716], ["Pt", "1a", 0.4866, 0.0029, 0.7488], ["Pt", "1a", 0.4963, 0.0035, 0.249], ["Pt", "1a", 0.5862, 0.508, 0.1252], ["Pt", "1a", 0.5907, 0.5154, 0.6262]], "relaxed_in": "r²SCAN", "starting_structure": "a calculated one from the Alexandria database"}, "ground_state": {"method": "r²SCAN", "program": "dft", "energy_above_hull_meV_per_atom": 89}, "notes_on_the_results": {"notes": ["By their coarse meshes of k-points, the list's energies can be several meV off.", "The polarisation is averaged over about 0.1 eV, and is negative since it favours the minority spin.", "This is the lowest state found from 18 collinear starts. The list's distances and energies, per Ni, are from rougher runs with fewer k-points, on the structure relaxed from parallel spins. With the two compared states relaxed and with the full k-points, the best other state lies 32 meV per Ni higher. The list leaves out further states, from +52 up."]}}